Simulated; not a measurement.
{"formula": "SrCoIn4", "space_group": "Pmma", "property": "relaxed structure and formation energy", "method": {"name": "r²SCAN", "program": "dft", "known_error": "On magnetic metals in our tests, it missed measured formation enthalpies by 0.08 eV per atom and volumes by 2% on average. Its competing phases and elements may have used any of our builds. Put on one zero, their energies agreed within 0.13 meV per atom in nine of ten, but about one magnetic run in fifty ended in another state."}, "notes": ["A learned potential took the relaxation's first steps, and DFT finished it. No distortion of lower symmetry was looked for, except any that an order of spins or orbitals brings, so the crystal may be unstable against one.", "The hull is built from a list of measured and predicted phases of these elements, in the same method. Most of those were relaxed by a learned potential and then loosely by DFT, which in a few left the potential's cell as it was.", "In our tests the cohesive energies of 22 transition metals missed by 0.4 eV per atom on average, and a compound carries its elements' errors in proportion.", "The states at the Fermi level are averaged over about 0.1 eV.", "A label such as In1 counts that element's sites, in the structure's order.", "r²SCAN puts the magnetic metals Cr, Fe and Co too low in energy beside many of their compounds, so one that has been made can seem unstable, most of all where that element is among its competing phases. In our tests, the formation energies of CoSb, Co₂P, Zr₂Co, HfCo₂, FeGe, FeSi and Cr₃Si lay about 0.1 to 0.2 eV per atom above measured ones, but those of Pt's alloys with Cr or Fe (CrPt₃, FePt, FePt₃ and Fe₃Pt) lay about as far below."], "caution": "Some of these results are doubtful; see the notes after them.", "structure": {"cell": {"a": 8.551, "b": 4.303, "c": 7.665}, "sites": [["Sr", "2e", 0.25, 0, 0.3968], ["Co", "2e", 0.25, 0, 0.8212], ["In", "2a", 0, 0, 0], ["In", "2f", 0.25, 0.5, 0.0573], ["In", "4j", 0.0709, 0.5, 0.6971]], "relaxed_in": "r²SCAN", "before_relaxation": {"source": "a calculated one from the Open Quantum Materials Database", "space_group": "Pmma", "cell": {"a": 8.661, "b": 4.3, "c": 7.706}, "sites": [["Sr", "2e", 0.25, 0, 0.3965], ["Co", "2e", 0.25, 0, 0.8203], ["In", "2a", 0, 0, 0], ["In", "2f", 0.25, 0.5, 0.0573], ["In", "4j", 0.0703, 0.5, 0.6954]]}}, "values": {"formation_energy_eV_per_atom": -0.258, "energy_above_hull_meV_per_atom": 81, "cohesive_energy_eV_per_atom": 2.94, "band_gap_eV": 0.0, "states_at_fermi_level_per_eV_per_atom": 0.28, "unenhanced_sommerfeld_coefficient_mJ_per_K2_per_mol_of_atoms": 0.67, "density_g_per_cm3": 7.13, "volume_Å3_per_atom": 23.5, "magnetic_order": "antiferromagnetic", "kind_of_order_is_decided_in_this_method": true, "net_moment_μB_per_formula_unit": 0.0, "dimensions_of_bonding": 3, "is_polar": false, "nearest_neighbours_Å": {"Co–In": 2.54, "Sr–Co": 3.25}, "neighbours": {"Sr": "1 Co at 3.25 Å and 12 In at 3.38 to 3.72 Å", "Co": "8 In (2 at 2.54 and 6 at 2.81 Å) and 1 Sr at 3.25 Å", "In1": "2 Co at 2.54 Å (180° apart), 8 In (4 at 3.06 and 4 at 3.22 Å) and 2 Sr at 3.72 Å [cuboctahedron]", "In2": "2 Co at 2.81 Å, 8 In (4 at 3.06, 2 at 3.16 and 2 at 3.33 Å) and 2 Sr at 3.38 Å [distorted cuboctahedron]", "In3": "2 Co at 2.81 Å, 6 In at 3.06 to 3.33 Å and 4 Sr (2 at 3.50 and 2 at 3.56 Å)"}, "lowest_mixture_of_other_formulas": [{"formula": "SrIn4", "space_group": "I4/mmm", "share_of_atoms": 0.833, "formation_energy_eV_per_atom": -0.407, "structure_is_from": "the Materials Project"}, {"formula": "Co", "share_of_atoms": 0.167}], "energy_above_that_mixture_meV_per_atom": 81}, "notes_on_the_results": {"notes": ["The formation energy is relative to fcc Sr (ferromagnetic in r²SCAN, unlike the real metal; the moments lower that metal by about 8 meV per Sr atom), ferromagnetic fcc Co (lower in r²SCAN than its usual form) and tetragonal In.", "Learned potentials relaxed some other structures of this formula and put them higher, and DFT didn't calculate them, so one may still be lower. The nearest is in space group Cmcm, and is estimated to lie about 15 meV per atom higher.", "The relaxed crystal is itself among the listed phases, one built by analogy with a form of SrIrIn₄.", "Only some starts reach its moments, and DFT often gives such a metal moments that the real one lacks, so this one's may not be real.", "Its electrons could fill whole bands, but these overlap the next by at least 1.01 eV."]}, "run_times": {"relaxation_and_ground_state": ["The learned potential PET-OMat, first guess at the structure, which DFT may not use (12 atoms): 7 s on 4 vCPUs (AMD EPYC).", "r²SCAN single point, 9 runs (12 atoms): from 12 s (128 k-points, light settings) to 58 s (108 k-points, spin-polarised, light settings) on 4 vCPUs (AMD EPYC), summing to 3.9 min.", "r²SCAN single point, 10 runs: from 14 s (12 atoms, 320 k-points) to 40 s (24 atoms, 64 k-points, spin-polarised, light settings) on 16 vCPUs (AMD EPYC), summing to 3.9 min.", "r²SCAN relaxation, 5 runs: from 16 s (12 atoms, 144 k-points, 6 steps) to 54 s (24 atoms, 160 k-points, spin-polarised, 4 steps) on 16 vCPUs (AMD EPYC), summing to 2.2 min.", "r²SCAN single point with band energies (24 atoms, 160 k-points, bands at 95 k-points, spin-polarised): 87 s on 16 vCPUs (AMD EPYC).", "Together these used 2.3 vCPU-hours."]}}